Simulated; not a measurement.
{"formula": "Ba3Au2", "space_group": "P-3m1", "property": "Bader charges", "method": {"name": "r²SCAN, with Bader's analysis of the density", "program": "our DFT code", "known_error": "In our tests on over 100 crystals, our DFT code's and VASP's mean charges of an element differed by 0.01 e in the median, and by about 0.3 e at most, in perchlorates, where our DFT code's match a calculation with all the electrons."}, "notes": ["A Bader charge is not an oxidation state: in a salt it's usually smaller, and in an alloy it also counts how the atoms share the space.", "Our own script averages the atoms' charges, and gives any maximum of the density on a bond between two like atoms of a non-metal or metalloid to those atoms.", "Electrons between the atoms, as in an electride, count as an atom's unless the density has a maximum there.", "The values leave out spin–orbit coupling."], "caution": "The crystal's structure or ground state is in some doubt; see the notes after the results.", "structure": {"cell": {"a": 5.618, "c": 6.914}, "sites": [["Ba", "1a", 0, 0, 0], ["Ba", "2d", "1/3", "2/3", 0.3244], ["Au", "2d", "1/3", "2/3", 0.8171]], "relaxed_in": "r²SCAN", "starting_structure": "a calculated one from the Alexandria database"}, "values": {"mean_charges_e": {"Ba": 1.09, "Au": -1.64}, "mean_basin_volumes_Å3": {"Ba": 32.8, "Au": 45.3}}, "ground_state": {"method": "r²SCAN", "program": "our DFT code", "energy_above_hull_meV_per_atom": 13, "magnetic_order": "none"}, "notes_on_the_results": {"notes": ["The remaining notes are on the crystal's structure and ground state.", "The crystal lies 13 meV per atom above another structure of this formula, one from the Materials Project in space group R-3."]}, "run_times": {"this_property": ["Our DFT code, r²SCAN single point with Bader charges (5 atoms, 525 k-points): 25 s on 4 vCPUs (Intel Xeon)."]}}